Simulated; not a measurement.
{"formula": "CaZr4N6", "space_group": "Cmcm", "property": "elastic stiffness", "method": {"name": "r²SCAN, from the stresses under strains of about 1% with the atoms relaxed, at 0 K", "program": "dft", "known_error": "In our tests of r²SCAN on semiconductors and insulators without moments, the bulk modulus was typically 6% from the measured one (167 crystals), and the shear modulus 4%, mostly too high (57)."}, "notes": ["The constants are the independent ones, in Voigt's notation, with x along a and y in the plane of a and b.", "The first three moduli are a polycrystal's, as Hill's means of Reuss's and Voigt's bounds, and they give the sound speeds and the Debye temperature. The hydrostatic bulk modulus is a single crystal's, in the limit of zero pressure. The minimum conductivity is Cahill's estimate of what vibrations alone would carry in the same solid fully disordered, at high temperature, and isn't the crystal's.", "An elastically stable crystal can still have unstable vibrations."], "structure": {"cell": {"a": 3.218, "b": 10.722, "c": 16.601}, "sites": [["Ca", "4c", 0, 0.154, 0.25], ["Zr", "8f", 0, 0.1022, 0.6411], ["Zr", "8f", 0, 0.3679, 0.5486], ["N", "4a", 0, 0, 0], ["N", "4c", 0, 0.8141, 0.25], ["N", "8f", 0, 0.2657, 0.0795], ["N", "8f", 0, 0.4726, 0.6546]], "relaxed_in": "r²SCAN", "starting_structure": "a calculated one from the Alexandria database"}, "values": {"bulk_modulus_GPa": 186, "shear_modulus_GPa": 105, "young_modulus_GPa": 264, "poisson_ratio": 0.26, "elastically_stable": true, "elastic_constants_GPa": {"C11": 436, "C12": 84.1, "C13": 94.8, "C22": 395, "C23": 124, "C33": 265, "C44": 115, "C55": 68.2, "C66": 99.9}, "density_g_per_cm3": 5.67, "hydrostatic_bulk_modulus_GPa": 183, "bulk_modulus_bounds_GPa": [183, 189], "shear_modulus_bounds_GPa": [99.8, 109], "universal_anisotropy_index": 0.52, "bulk_over_shear_modulus": 1.78, "young_moduli_along_x_y_z_GPa": [398, 333, 215], "linear_compressibilities_along_x_y_z_per_TPa": [1.46, 1.41, 2.6], "longitudinal_sound_speed_km_per_s": 7.58, "transverse_sound_speed_km_per_s": 4.3, "mean_sound_speed_km_per_s": 4.78, "debye_temperature_K": 604, "minimum_lattice_thermal_conductivity_W_per_m_K": 1.6}, "ground_state": {"method": "r²SCAN", "program": "dft", "energy_above_hull_meV_per_atom": 0, "magnetic_order": "none"}, "notes_on_the_results": {"notes": ["The remaining notes are on the crystal's structure and ground state.", "At its size, the gap in r²SCAN is typically 20 to 40% too narrow, by our tests, and can be under half the real one."]}, "run_times": {"this_property": ["r²SCAN relaxation in a fixed cell for the elastic constants, 7 runs (22 atoms, 96 k-points): from 12 s (2 steps) to 27 s (5 steps) on 16 vCPUs (AMD EPYC), summing to 2.5 min."]}}